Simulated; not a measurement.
{"formula": "CaY3Mg2", "space_group": "P4/mmm", "property": "magnetic ground state among collinear orders", "method": {"name": "r²SCAN", "program": "dft", "known_error": "On metals with no moment on V to Ni or in an f shell in our tests, it told rightly whether a magnet has a net moment or is an antiferromagnet in 4 of 7, gave moments to 7 of 18 that have no magnetic order, and made weak magnets' moments several times too large. Its competing phases and elements may have used any of our builds. Put on one zero, their energies agreed within 0.13 meV per atom in nine of ten, but about one magnetic run in fifty ended in another state."}, "notes": ["The moments are spins alone, and a site's is that within a sphere whose radius is about 0.4 of its atom's shortest bond.", "A label such as Y1 counts that element's sites, in the structure's order."], "caution": "Some of these results are doubtful; see the notes after them.", "structure": {"cell": {"a": 3.81, "c": 12.831}, "sites": [["Ca", "1a", 0, 0, 0], ["Y", "1d", 0.5, 0.5, 0.5], ["Y", "2h", 0.5, 0.5, 0.2091], ["Mg", "2g", 0, 0, 0.3542]], "relaxed_in": "r²SCAN", "starting_structure": "a calculated one from the Alexandria database"}, "values": {"magnetic_order": "antiferromagnetic", "kind_of_order_is_decided_in_this_method": false, "net_moment_μB_per_formula_unit": 0.0, "site_moments_μB": {"Y1": [0.14, -0.14], "Y2": [0.16, -0.16]}, "list_of_orders": [{"order": "spins opposed in all of the Y1–Y2 pairs at 3.77 Å, none of the Y1–Y1 pairs at 3.80 Å, none of the Y2–Y2 pairs at 3.80 Å and 1/5 at 5.37 Å", "energy_meV_per_magnetic_atom": -1.2}, {"order": "spins opposed in none of the Y1–Y2 pairs at 3.77 Å, half of the Y1–Y1 pairs at 3.80 Å, half of the Y2–Y2 pairs at 3.80 Å and all at 5.37 Å", "energy_meV_per_magnetic_atom": -0.2}, {"order": "parallel spins", "energy_meV_per_magnetic_atom": 0}, {"order": "the ground state's order (spins opposed in none of the Y1–Y2 pairs at 3.77 Å, half of the Y1–Y1 pairs at 3.80 Å, half of the Y2–Y2 pairs at 3.80 Å and 4/5 at 5.37 Å)", "energy_meV_per_magnetic_atom": 1.0}]}, "ground_state": {"method": "r²SCAN", "program": "dft", "energy_above_hull_meV_per_atom": 52}, "notes_on_the_results": {"notes": ["By their coarse meshes of k-points, the list's energies can be several meV off.", "The magnetic order is undecided, since the lowest states are too close to rank with confidence. One of them has a net moment of 0.4 μB per formula unit, and the values are for another. Spins are parallel out to 3.73 Å, and opposed in half of the Y1–Y1 pairs at 3.81 Å and in half of the Y2–Y2 pairs at 3.81 Å. The spins form alternating (100) layers, 3.8 Å apart. DFT often gives a metal weak moments that the real one lacks, so this one's may not be real.", "This is the lowest state found from 13 collinear starts. The list's distances and energies, per Y, are from rougher runs with fewer k-points, on the structure relaxed from parallel spins. With the two compared states relaxed and with the full k-points, this state lies 1.2 meV per Y below the state that parallel spins led to. The order that is lowest in the list ends 0.8 meV per Y above this one. The list leaves out further states, from +1.3 up.", "In its magnetic order, a distortion strains the crystal by up to 0.5%, which is averaged out in the structure that is given."]}}